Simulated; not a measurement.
{"formula": "Sr2YTaO6", "space_group": "P2_1/c", "property": "the electronic and static permittivities, Born charges and optical vibrations at Γ", "method": {"name": "the dielectric response, starting from the crystal as relaxed in HSE06", "program": "our DFT code", "run_in": "HSE06", "by_quantity": ["birefringence: HSE06, of the electrons alone, at long wavelengths; in size", "refractive index: HSE06, of the electrons alone, at long wavelengths"], "in_general": "Perturbation theory gives the electronic permittivity and, except in most magnets, the Born charges. Where it can't take the ground state's functional, another stands in. Harmonic vibrations give the ions' part. Against measurements, r²SCAN's electronic permittivity was typically 5% off (HSE06's 2%), at worst 31% high or 66% low, and the top frequency 3%. Across 120 crystals, r²SCAN's static permittivity was typically 4% off below 20, and 21% above. Our DFT code gives the electrons' response and force constants. A repeat uses VASP. Our own scripts take slopes where runs give only forces or Berry phases, impose symmetry and sum rules, find the modes, and apply Gonze and Lee's formulas.", "caveats": ["Our DFT code calculated the response to a field and the vibrations at Γ by perturbation theory in HSE06, for the relaxed crystal. The force constants come from a coarser k-mesh than usual, and are corrected by the change that r²SCAN shows between the two. The field's k-mesh was a little too coarse. So the response is corrected by two thirds of the change that r²SCAN shows from that mesh to a converged one, since HSE06's electronic permittivity changed by about that share in our tests.", "Those differ slightly, which adds to the error of any difference between the runs, and can by itself fail a check."]}, "structure": {"cell": {"a": 5.796, "b": 5.878, "c": 10.057, "beta": 125}, "sites": [["Sr", "4e", 0.2579, 0.036, 0.7495], ["Y", "2a", 0, 0, 0], ["Ta", "2d", 0.5, 0, 0.5], ["O", "4e", 0.1851, 0.0245, 0.2657], ["O", "4e", 0.2675, 0.6973, 0.0407], ["O", "4e", 0.3502, 0.2264, 0.0449]], "relaxed_in": "HSE06", "starting_structure": "a measured one from the Crystallography Open Database"}, "values": {"electronic_permittivity": 3.84, "static_permittivity": 26.9, "refractive_index": 1.958, "birefringence": 0.009, "lowest_optical_vibration_at_Γ_in_cm⁻¹": 87, "highest_vibration_at_Γ_without_the_longitudinal_shift_in_cm⁻¹": 809, "highest_vibration_at_Γ_with_the_longitudinal_shift_in_cm⁻¹": 809}, "notes_on_the_results": {"notes": ["Our DFT code calculated the response to a field and the vibrations at Γ by perturbation theory in HSE06, for the relaxed crystal. The force constants come from a coarser k-mesh than usual, and are corrected by the change that r²SCAN shows between the two. The field's k-mesh was a little too coarse. So the response is corrected by two thirds of the change that r²SCAN shows from that mesh to a converged one, since HSE06's electronic permittivity changed by about that share in our tests. Uncorrected, its mean is 3.79.", "Electronic permittivity ε∞, with the ions held: 3.84 along b, and from 3.82 to 3.85 in the plane of a and c, with a mean of 3.84. Well below the gap and above the vibrations, the mean gives a refractive index of 1.958, and the birefringence is 0.009.", "Born charges in e, as means over directions: Sr +2.48, Y +4.36, Ta +6.53, O1 −2.64 (principal values −4.25, −1.95 and −1.73), O2 −2.64 (principal values −4.26, −1.89 and −1.78), O3 −2.64 (principal values −4.28, −1.86 and −1.78).", "Static permittivity, with the ions free and the cell held: 26.3 along b, and from 24.7 to 29.8 in the plane of a and c, with a mean of 26.9. Of the 23.1 that the ions add to the mean, 2.81 comes from the vibration at 207 cm⁻¹ (kinetic energy 53% Y, 33% O and 11% Ta), 2.00 from that at 98 cm⁻¹ (38% Ta, 31% O, 19% Y and 13% Sr) and 1.91 from that at 123 cm⁻¹ (48% Sr, 25% Ta, 14% Y and 13% O). The lowest vibration that adds 0.1 or more is at 93 cm⁻¹ (76% Sr and 17% Ta), and adds 0.38. The polar vibrations' mean frequency, weighted by what each adds and taken over inverse squares, is 163 cm⁻¹.", "Optical vibrations at Γ, without the longitudinal shift, run from 87 to 809 cm⁻¹, and number 57. The lowest one's kinetic energy is 40% Ta, 39% Sr and 15% O, and the highest one's 100% O. With the field that a long polar wave brings, the polar vibrations reach 706 cm⁻¹ at most, so the highest frequency is still the 809 of one that isn't polar."]}, "run_times": {"this_calculation": ["Our DFT code, HSE06 DFPT Γ-point phonons with their ground state (20 atoms, 18 k-points): 11 min on 16 vCPUs (AMD EPYC).", "Our DFT code, r²SCAN DFPT Γ-point phonons with their ground state, 2 runs (20 atoms): 20 s (18 k-points) and 43 s (36 k-points) on 16 vCPUs.", "Our DFT code, HSE06 single point (20 atoms, 8 k-points): 15 s on 16 vCPUs (AMD EPYC).", "Our DFT code, HSE06 DFPT permittivity and Born charges with their ground state (20 atoms, 8 k-points): 5.9 min on 16 vCPUs (Intel Xeon).", "Our DFT code, r²SCAN DFPT permittivity and Born charges with their ground state (20 atoms, 8 k-points): 26 s on 16 vCPUs (AMD EPYC).", "Our DFT code, r²SCAN DFPT permittivity and Born charges with their ground state (20 atoms, 36 k-points, further k-points of its own for the field's response): 13 s on 16 vCPUs (AMD EPYC).", "Together these used 4.9 vCPU-hours."]}}